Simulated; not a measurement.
{"formula": "Ba3SnP3", "space_group": "P2_1/c", "property": "point defect", "of": {"defect": "S on P's site", "site": ["P", "4e", 0.2574, 0.6972, 0.8749]}, "method": {"name": "HSE06 supercell at one k-point, with the atoms held where r²SCAN+rVV10 left them after a search in PBEsol, and corrected for its size", "program": "VASP 6.6.1, with our DFT code for the band gap and the permittivities, and pydefect 0.10.1 for the correction"}, "notes": ["VASP then ran HSE06 on four of the defect's structures and on the perfect cell, with the atoms held. Those are the states that were stable in r²SCAN or might become so, and the hybrid hasn't tested any other charge. The valence-band top is the perfect cell's highest level, moved by r²SCAN's step from its k-point to the true top, and the gap of 1.4 eV is HSE06's by our DFT code. These values leave out spin–orbit coupling, which hardly changes the ground state's gap.", "Only the nearest neighbours are listed, so longer bonds may be left out."], "caution": "The crystal's structure or ground state is in some doubt; see the notes after the results.", "structure": {"cell": {"a": 8.819, "b": 12.697, "c": 8.625, "beta": 114.23}, "sites": [["Ba", "4e", 0.0001, 0.1648, 0.0088], ["Ba", "4e", 0.2321, 0.5696, 0.2016], ["Ba", "4e", 0.4396, 0.2053, 0.821], ["Sn", "4e", 0.3354, 0.5062, 0.8616], ["P", "4e", 0.1664, 0.1322, 0.433], ["P", "4e", 0.2574, 0.6972, 0.8749], ["P", "4e", 0.3407, 0.0314, 0.0806]], "relaxed_in": "r²SCAN+rVV10", "starting_structure": "a calculated one from the Materials Project"}, "values": {"host_band_gap_eV": 1.38, "stable_charges": [1, -1], "transition_levels": [{"charges": "+1/-1", "above_valence_band_eV": 0.94, "below_conduction_band_eV": 0.44}]}, "ground_state": {"method": "r²SCAN+rVV10", "program": "our DFT code", "energy_above_hull_meV_per_atom": 0, "magnetic_order": "none"}, "notes_on_the_results": {"notes": ["Charges from +1 to −1 were calculated, in a supercell of 56 atoms whose images lie 9.5 Å apart. There, at one mean-value k-point, away from Γ, VASP relaxed twelve defect structures with PBEsol, and then, with r²SCAN+rVV10, the best at each charge that the defect held. A relaxation stops, often at its first step in the second functional, once it is predicted to gain under 4 meV more in the first or 8 meV in the second, and that gain is counted. One that runs out of steps may have up to 50 meV left. The size correction (after Kumagai and Oba) uses a static permittivity of 21 to 28 by axis. Of three sites it is on the one that is lowest at a charge of +1, by 0.10 and 0.29 eV in PBEsol. Its other charges were started only there, and on another site its levels may differ.", "As the Fermi level rises through the gap, the defect's charge goes from +1 to −1. (+1/−1) lies 0.94 eV above the valence-band top and 0.44 eV below the conduction-band bottom. It takes more than one electron at once (negative U), and there the charge 0 lies 0.16 eV higher.", "Counting from the valence-band top, the study from r²SCAN+rVV10's energies, in the same gap, has (+1/−1) at 0.90 eV.", "At a charge of +1, it has 1 Sn at 2.64 Å and 2 Ba at 3.11 to 3.16 Å, where P had 1 Sn at 2.54 Å and 2 Ba at 3.13 to 3.18 Å. At a charge of −1, it has 6 Ba at 2.96 to 3.50 Å and 1 Sn at 3.16 Å, where P had 1 Sn at 2.54 Å and 5 Ba at 3.13 to 3.70 Å, and lies 0.6 Å off the site.", "The remaining notes are on the crystal's structure and ground state.", "At its size, the gap in r²SCAN+rVV10 is typically 20 to 40% too narrow, by our tests, and can be under half the real one."], "on_the_method": {"known_error": "Twenty donors' levels were 0.13 eV from measured ones on average, but the eight deeper than 0.1 eV were 0.3 off and the worst 1.2."}}, "run_times": {"this_property": ["Our DFT code, r²SCAN single point (28 atoms, 12 k-points): 24 s on 4 vCPUs (AMD EPYC).", "Our DFT code, r²SCAN single point (28 atoms, 48 k-points): 22 s on 16 vCPUs (AMD EPYC).", "Our DFT code, r²SCAN single point with band energies, 3 runs (28 atoms, 12 k-points): from 11 s (bands at 10 k-points) to 31 s (bands at 49 k-points) on 16 vCPUs (AMD EPYC), summing to 57 s.", "Our DFT code, HSE06 single point with band energies (28 atoms, 10 k-points, bands at 6 k-points): 6.3 min on 32 vCPUs (AMD EPYC).", "Our DFT code, r²SCAN single point with band energies (28 atoms, 24 k-points, bands at 4 k-points): 14 s on 16 vCPUs (AMD EPYC).", "Our DFT code, r²SCAN DFPT Γ-point phonons, permittivity and Born charges with their ground state (28 atoms, 32 k-points, further k-points of its own for the field's response): 6.4 min on 16 vCPUs (AMD EPYC).", "pydefect, finite-size charge corrections, 31 runs: 2 to 4 s each on 4 vCPUs, summing to 82 s.", "Its runs, timed or not, include those on the perfect crystal, and the semilocal search for the defect's structures."]}}